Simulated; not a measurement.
{"formula": "Al3BC3", "space_group": "P6_3cm", "property": "point defect", "of": {"defect": "interstitial H"}, "method": {"name": "DD-RSH-CAM supercell at one k-point, with the atoms held where r²SCAN left them after a search in PBEsol, and corrected for its size", "program": "VASP 6.6.1, with our DFT code for the band gap and the permittivities, and pydefect 0.10.1 for the correction", "known_error": "Hydrogen's levels were 0.13 eV from measured ones on average in eight semiconductors."}, "notes": ["Charges from +1 to −3 were calculated, in a supercell of 126 atoms whose images lie 10.2 Å apart. There, at one mean-value k-point, away from Γ, VASP relaxed 17 defect structures with PBEsol, and then, with r²SCAN, the best at each charge that the defect held. A relaxation stops, often at its first step in the second functional, once it is predicted to gain under 4 meV more in the first or 8 meV in the second, and that gain is counted. One that runs out of steps may have up to 50 meV left. The size correction (after Kumagai and Oba) uses a static permittivity of 8.8 to 16.7 by axis.", "VASP then ran DD-RSH-CAM on four of the defect's structures and on the perfect cell, with the atoms held. Those are the states that were stable in r²SCAN or might become so, and the hybrid hasn't tested any other charge. The valence-band top is the perfect cell's highest level, moved by r²SCAN's step from its k-point to the true top, and the gap of 2.9 eV is DD-RSH-CAM's by our DFT code. DD-RSH-CAM's share of exact exchange falls from 100% at short range to 16% at long range, which is the inverse of the crystal's electronic permittivity, and is half way between at 0.4 Å.", "Only its likeliest places were calculated, so a lower one may have been missed. Only the nearest neighbours are listed, so longer bonds may be left out.", "The remaining notes are on the crystal's structure and ground state.", "The gap in r²SCAN is typically 20 to 30% too narrow, by our tests."], "caution": "Some of these results are doubtful; see the notes after them.", "structure": {"cell": {"a": 5.901, "c": 15.854}, "sites": [["Al", "2a", 0, 0, 0], ["Al", "4b", "1/3", "2/3", 0.0288], ["Al", "6c", 0.3201, 0, 0.1442], ["Al", "6c", 0.3474, 0, 0.8894], ["B", "2a", 0, 0, 0.2767], ["B", "4b", "1/3", "2/3", 0.2608], ["C", "2a", 0, 0, 0.186], ["C", "2a", 0, 0, 0.3665], ["C", "4b", "1/3", "2/3", 0.1702], ["C", "4b", "1/3", "2/3", 0.3512], ["C", "6c", 0.3331, 0, 0.0169]], "relaxed_in": "r²SCAN", "starting_structure": "a calculated one from the Alexandria database"}, "values": {"host_band_gap_eV": 2.91, "stable_charges": null, "transition_levels": [{"charges": "+1/-1", "above_valence_band_eV": null, "below_conduction_band_eV": null}]}, "ground_state": {"method": "r²SCAN", "program": "our DFT code", "energy_above_hull_meV_per_atom": 0, "magnetic_order": "none"}, "notes_on_the_results": {"notes": ["As the Fermi level rises through the gap, the defect's charge seems to go from +1 to −1. (+1/−1) isn't settled: at a charge of 0, the search for a trapped electron found only one that has at most a quarter of its orbital on any one atom, and whose depth this method can't give. Such a carrier can still be a small polaron that one atom shares with its neighbours. By r²SCAN or r²SCAN+rVV10, with the self-interaction taken out, most that we examined had over two thirds of their orbital on seven atoms. Whatever that state's energy, the charges +1 and −1 cross 1.55 eV above the valence-band top and 1.36 eV below the conduction-band bottom, so the donor level is at least that deep. The charge of −1 may not be stable at all, since the state at a charge of 0 may lie lower.", "Counting from the valence-band top, the study from r²SCAN's energies, in HSE06's gap of 2.6 eV, has (+1/−1) unsettled at 1.40 eV.", "At a charge of +1, it has 1 C at 1.10 Å. At a charge of −1, it has 1 B at 1.26 Å and 1 Al at 1.89 Å."]}, "run_times": {"this_property": ["Our DFT code, r²SCAN DFPT permittivity and Born charges with their ground state (42 atoms, 50 k-points, further k-points of its own for the field's response): 35 s on 16 vCPUs (AMD EPYC).", "Our DFT code, RPA@r²SCAN dielectric matrix at one q-point with its ground state (42 atoms, 4 k-points, 1,994 empty bands, 150 eV screening cutoff): 96 s on 16 vCPUs (Intel Xeon).", "Our DFT code, DD-RSH-CAM single point (42 atoms, 32 k-points): 88 s on 16 vCPUs (Intel Xeon).", "Our DFT code, DD-RSH-CAM's screened stand-in single point with band energies (42 atoms, 32 k-points, bands at 1 k-point): 2.9 min on 16 vCPUs (Intel Xeon).", "Our DFT code, r²SCAN single point (42 atoms, 32 k-points): 20 s on 4 vCPUs (Intel Xeon).", "Our DFT code, HSE06 single point with band energies (42 atoms, 32 k-points, bands at 1 k-point): 2.8 min on 16 vCPUs (Intel Xeon).", "Our DFT code, r²SCAN single point with band energies (42 atoms, 50 k-points, bands at 4 k-points): 18 s on 16 vCPUs (Intel Xeon).", "Our DFT code, r²SCAN DFPT Γ-point phonons, permittivity and Born charges with their ground state (42 atoms, 50 k-points, further k-points of its own for the field's response): 4.0 min on 16 vCPUs (Intel Xeon).", "pydefect, finite-size charge corrections, 28 runs: 2 to 9 s each on 4 vCPUs (AMD EPYC), summing to 96 s.", "Its runs, timed or not, include those on the perfect crystal, and the semilocal search for the defect's structures."]}}